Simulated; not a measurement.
{"formula": "DyH3", "space_group": "P-3c1", "property": "lattice thermal conductivity", "of": {"temperature_K": 300}, "method": {"name": "harmonic phonons by finite displacements in r²SCAN", "program": "Our DFT code for the forces and phonopy 4.13 for the interpolation, with our own scripts for the force constants and sums", "known_error": "In our tests of r²SCAN, 11 of 136 crystals with a measured structure had an imaginary mode, and in 7 crystals whose lowest mode was at 20i to 73i cm⁻¹, VASP's lay within 9 cm⁻¹ of it."}, "notes": ["The electrons are smeared by 0.15 eV, which weakens any anomaly that comes from the Fermi surface.", "In a metal an imaginary mode can depend on the functional: in our test on a compound without moments, one of about 70i cm⁻¹ in r²SCAN was a real 75 in PBEsol.", "The k-points can move a metal's low modes far: in our tests a denser mesh raised one by half in one metal, and made a large imaginary one real in another.", "Our tests of these vibrations against measurement had no crystal with a partly filled 4f shell in the core.", "The remaining notes are on the crystal's structure and ground state.", "Dy is calculated as trivalent, with its 4f electrons held in the core, so their moment and levels are left out. Its PAW file is pslibrary's, regenerated with an added f projector that was set by agreement with VASP."], "caution": "Some of these results are doubtful; see the notes after them.", "structure": {"cell": {"a": 6.312, "c": 6.585}, "sites": [["Dy", "6f", 0.3373, 0, 0.25], ["H", "2a", 0, 0, 0.25], ["H", "4d", "1/3", "2/3", 0.1873], ["H", "12g", 0.0313, 0.3523, 0.9089]], "relaxed_in": "r²SCAN", "starting_structure": "a calculated one from the Materials Project"}, "values": {"conductivity_W_per_m_K": null}, "ground_state": {"method": "r²SCAN", "program": "our DFT code", "energy_above_hull_meV_per_atom": 0, "magnetic_order_without_4f_moments": "none"}, "notes_on_the_results": {"notes": ["No conductivity was calculated, since the Boltzmann equation needs every phonon to be real.", "There are imaginary modes at 2 of the 4 wavevectors that were calculated. The lowest calculated mode is 224i cm⁻¹ at Γ. It has 70% of its kinetic energy on H and 30% on Dy, and moves the atoms mostly perpendicular to c. H moves furthest. So the crystal, as calculated, would distort at 0 K, unless zero-point motion prevents it. Heat can make such a structure stable, which harmonic phonons can't show.", "The remaining notes are on the crystal's structure and ground state.", "The ground state's bands, in r²SCAN, touch or overlap only slightly, and that functional can close a real gap."]}, "run_times": {"this_property": ["Our DFT code, r²SCAN single point (24 atoms, 6×6×6 k-mesh): 22 s on 4 vCPUs (AMD EPYC).", "Our DFT code, r²SCAN single point, 78 runs: from 10 s (24 atoms, 8×8×8 k-mesh) to 93 s (48 atoms, 256 k-points) on 16 vCPUs (AMD EPYC), summing to 45 min.", "phonopy, phonon spectrum and thermal properties from given force constants (24 atoms): 3 s on 4 vCPUs (Intel Xeon).", "phonopy, phonon density of states from given force constants (24 atoms): 2 s on 4 vCPUs (Intel Xeon).", "Together these used 12 vCPU-hours."]}}